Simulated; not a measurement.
{"formula": "Au7GaBi2", "space_group": "P-4m2", "property": "plasma frequency and Fermi velocity", "method": {"name": "r²SCAN", "program": "The DFT code and BoltzTraP2 26.3.1", "known_error": "In our tests on 28 metals, its plasma frequencies missed the measured ones by 13% in the median and were mostly too high, most of all in the magnets Fe and FeSn, at 1.7 and 2.6 times the measured."}, "notes": ["BoltzTraP2 interpolated the bands from 1620 irreducible k-points. The sums over the Fermi surface are at 300 K, without spin–orbit coupling. The plasma frequency is Drude's, unscreened. All electrons are taken to have one mean free path λ, which isn't calculated. Correlations that make electrons heavier are left out."], "values": {"plasma_frequency_eV": 4.51, "rms_fermi_velocity_1e5_m_per_s": 6.67, "resistivity_times_mean_free_path_1e-16_ohm_m2": 17.4, "lowest_plasma_frequency_eV": 3.17, "highest_plasma_frequency_eV": 5.05, "resistivity_times_mean_free_path_along_best_axis_1e-16_ohm_m2": 14.2, "resistivity_times_mean_free_path_along_worst_axis_1e-16_ohm_m2": 30.9}, "structure": {"cell": {"a": 3.892, "c": 13.744}, "sites": [["Au", "1a", 0, 0, 0], ["Au", "1b", 0.5, 0.5, 0], ["Au", "1c", 0.5, 0.5, 0.5], ["Au", "2g", 0, 0.5, 0.1519], ["Au", "2g", 0, 0.5, 0.3542], ["Ga", "1d", 0, 0, 0.5], ["Bi", "2g", 0, 0.5, 0.7489]], "relaxed_in": "r²SCAN", "starting_structure": "a calculated one from the Alexandria database"}, "ground_state": {"method": "r²SCAN", "program": "dft", "energy_above_hull_meV_per_atom": 80, "magnetic_order": "none"}, "notes_on_the_results": {"notes": ["The plasma frequency is 5.05 eV in the ab plane and 3.17 along c, with a root mean square of 4.51. On their own k-mesh, these sums have 0.36 states per eV and atom at the Fermi level.", "The resistivity times λ is 14.2 × 10⁻¹⁶ Ω m² in the ab plane and 30.9 along c, with a harmonic mean of 17.4."]}, "run_times": {"this_property": ["r²SCAN single point with band energies (10 atoms, 196 k-points, bands at 56 k-points): 61 s on 4 vCPUs (Intel Xeon).", "r²SCAN single point with band energies, 9 runs (10 atoms, 196 k-points): from 22 s to 91 s (both of those: bands at 320 k-points) on 16 vCPUs, summing to 6.3 min.", "BoltzTraP2, band interpolation and Boltzmann transport, 5 runs (10 atoms, 8 bands): from 9 s (56 irreducible k-points) to 30 s (1,620 irreducible k-points) on 4 vCPUs (Intel Xeon), summing to 78 s.", "Together these used 1.8 vCPU-hours."]}}